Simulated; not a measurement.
{"formula": "C14H12BNO8", "space_group": "P-1", "property": "effective masses", "method": {"name": "r²SCAN+rVV10 without spin–orbit coupling or phonons, as the bare bands' conductivity masses, averaged over each edge's carriers at 300 K", "program": "The DFT code and BoltzTraP2 26.3.1"}, "notes": ["A carrier's mass is the harmonic mean over directions.", "The distance to the next band is the least at one k-point, among the states within 0.1 eV of the edge.", "A density-of-states mass gives the effective density of states at 300 K, and can lie under the conductivity mass where a band isn't parabolic.", "Values are capped at 50 mₑ. A heavier mass is only rough, and the interpolation's noise can make it far too light.", "Coordinates of k are in the reciprocal axes of the conventional cell.", "The remaining notes are on the crystal's structure and ground state.", "In a crystal of molecules, the gap in r²SCAN+rVV10 was typically 35 to 45% narrower than by G₀W₀ in our tests."], "caution": "Some of these results are doubtful; see the notes after them.", "structure": {"cell": {"a": 6.693, "b": 8.505, "c": 12.314, "alpha": 90.4, "beta": 102.98, "gamma": 97.31}, "sites": [["C", "2i", 0.0064, 0.0334, 0.2631], ["C", "2i", 0.0323, 0.1272, 0.3704], ["C", "2i", 0.0619, 0.2909, 0.5735], ["C", "2i", 0.1095, 0.7053, 0.5146], ["C", "2i", 0.1227, 0.7854, 0.6155], ["C", "2i", 0.2034, 0.1241, 0.4581], ["C", "2i", 0.1978, 0.3151, 0.9441], ["C", "2i", 0.2192, 0.2059, 0.559], ["C", "2i", 0.2624, 0.4399, 0.0225], ["C", "2i", 0.2813, 0.6166, 0.5055], ["C", "2i", 0.2893, 0.1259, 0.0779], ["C", "2i", 0.3403, 0.4002, 0.1327], ["C", "2i", 0.3524, 0.2433, 0.1607], ["C", "2i", 0.4035, 0.1991, 0.6517], ["H", "2i", 0.0738, 0.3535, 0.652], ["H", "2i", 0.1339, 0.3319, 0.8568], ["H", "2i", 0.1564, 0.7424, 0.8529], ["H", "2i", 0.1724, 0.0729, 0.9098], ["H", "2i", 0.2559, 0.7803, 0.6832], ["H", "2i", 0.2952, 0.0007, 0.0909], ["H", "2i", 0.3262, 0.0577, 0.4496], ["H", "2i", 0.3279, 0.8929, 0.3193], ["H", "2i", 0.3845, 0.483, 0.4127], ["H", "2i", 0.3941, 0.4926, 0.1976], ["H", "2i", 0.3901, 0.7304, 0.1285], ["H", "2i", 0.4111, 0.2128, 0.2461], ["B", "2i", 0.2465, 0.6151, 0.9828], ["O", "2i", 0.1198, 0.9287, 0.2557], ["O", "2i", 0.1379, 0.9367, 0.8169], ["O", "2i", 0.1599, 0.631, 0.8736], ["O", "2i", 0.2626, 0.5442, 0.4088], ["O", "2i", 0.3155, 0.7454, 0.0522], ["O", "2i", 0.4254, 0.2663, 0.7428], ["O", "2i", 0.4301, 0.6123, 0.5852], ["O", "2i", 0.4641, 0.886, 0.3761], ["N", "2i", 0.2136, 0.165, 0.9729]], "relaxed_in": "r²SCAN+rVV10", "starting_structure": "a measured one from the Crystallography Open Database"}, "values": {"electron_mass_mₑ": 7.1, "electron_masses_by_direction_mₑ": {"at 2° from a": 3.4, "at 2° from the normal to the ac plane": 9.0, "at 3° from the normal to the ab plane": "over 50"}, "electron_density_of_states_mass_mₑ": 5.8, "effective_density_of_conduction_states_at_300_K_per_cm3": 3.5e+20, "conduction_bottom_at": "Γ", "distance_to_the_next_conduction_band_eV": 0.04, "hole_mass_mₑ": 33, "hole_masses_by_direction_mₑ": {"at 6° from b": 18, "at 20° from [10−1]": 45, "at 17° from [101]": "over 50"}, "hole_density_of_states_mass_mₑ": 12, "effective_density_of_valence_states_at_300_K_per_cm3": 1.1e+21, "valence_top_at": "zone-boundary point k = (0.5, 0, −0.5)", "distance_to_the_next_valence_band_eV": 0.02}, "ground_state": {"method": "r²SCAN+rVV10", "program": "dft", "energy_above_hull_meV_per_atom": 191, "magnetic_order": "none"}, "notes_on_the_results": {"notes": ["Electrons, whose edge lies at Γ: 3.36 mₑ at 2° from a, 9.00 at 2° from the normal to the ac plane and 88 at 3° from the normal to the ab plane, with a harmonic mean of 7.15. Their density-of-states mass, with all bands and valleys, is 5.79 mₑ. At the edge's own wavevector, the next band lies 0.21 eV higher. Among the states within 0.1 eV of the edge, that vertical distance falls to about 0.04 eV.", "Holes, whose edge lies at the zone-boundary point k = (0.5, 0, −0.5): 18.3 mₑ at 6° from b, 45.3 at 20° from [10−1] and 65 at 17° from [101], with a harmonic mean of 32.5. Their density-of-states mass, with all bands and valleys, is 12.3 mₑ. At the edge's own wavevector, the next band lies 0.11 eV lower. Among the states within 0.1 eV of the edge, that vertical distance falls to about 0.02 eV.", "HSE06 puts the valence top at zone-boundary point k = (0, 0.5, 0), so the holes' masses may differ from these."], "on_the_method": {"known_error": "We have no test on crystals of molecules or on bands as narrow as its electrons' and holes', whose masses depend strongly on the functional, and whose real carriers often hop as small polarons."}}, "run_times": {"this_property": ["r²SCAN+rVV10 single point with band energies, 6 runs (72 atoms, 18 k-points): from 16 s (bands at 1 k-point) to 2.2 min (bands at 320 k-points) on 16 vCPUs, summing to 5.7 min.", "BoltzTraP2, band interpolation and Boltzmann transport (72 atoms, 12 bands, 320 irreducible k-points): 6 s on 4 vCPUs (Intel Xeon).", "Together these used 91 vCPU-minutes."]}}